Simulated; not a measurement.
{"formula": "C16H17N3O4", "space_group": "P-1", "property": "self-trapping of a carrier as a small polaron", "of": {"carrier": "hole"}, "method": {"name": "r²SCAN+rVV10 supercell at one k-point, searched from several distortions in PBEsol, with the carrier's self-interaction avoided by taking its energy from an orbital of the distorted, neutral cell and its forces from a run with a twentieth of it, and corrected for the cell's size", "program": "VASP 6.6.1, with our DFT code for the permittivities, and pydefect 0.10.1 for the correction", "known_error": "In 34 cases in oxides and halides, of which only three were free holes, it agreed with measurement on whether a carrier traps itself."}, "caution": "Some of these results are doubtful; see the notes after them.", "values": {"trapping_energy_eV": null}, "structure": {"cell": {"a": 6.433, "b": 10.534, "c": 11.297, "alpha": 75.4, "beta": 85.52, "gamma": 75.97}, "sites": [["C", "2i", 0.0132, 0.2473, 0.4899], ["C", "2i", 0.0337, 0.4007, 0.1616], ["C", "2i", 0.0885, 0.3145, 0.5696], ["C", "2i", 0.0944, 0.0823, 0.3674], ["C", "2i", 0.0974, 0.746, 0.9798], ["C", "2i", 0.1161, 0.2192, 0.0563], ["C", "2i", 0.1223, 0.8887, 0.6577], ["C", "2i", 0.1196, 0.4701, 0.2389], ["C", "2i", 0.1609, 0.1511, 0.4412], ["C", "2i", 0.1796, 0.5669, 0.874], ["C", "2i", 0.1792, 0.2948, 0.1254], ["C", "2i", 0.2042, 0.7223, 0.5407], ["C", "2i", 0.2434, 0.6402, 0.9453], ["C", "2i", 0.2708, 0.0999, 0.0268], ["C", "2i", 0.2718, 0.7893, 0.6151], ["C", "2i", 0.4533, 0.7391, 0.2387], ["H", "2i", 0.1481, 0.8037, 0.0347], ["H", "2i", 0.1904, 0.4396, 0.7034], ["H", "2i", 0.2068, 0.0062, 0.3312], ["H", "2i", 0.2611, 0.3009, 0.5771], ["H", "2i", 0.2489, 0.0908, 0.9347], ["H", "2i", 0.246, 0.0073, 0.0907], ["H", "2i", 0.2968, 0.4858, 0.8474], ["H", "2i", 0.329, 0.1282, 0.4634], ["H", "2i", 0.3172, 0.6453, 0.5057], ["H", "2i", 0.3432, 0.2694, 0.1556], ["H", "2i", 0.2863, 0.7812, 0.2609], ["H", "2i", 0.4087, 0.6144, 0.9734], ["H", "2i", 0.4356, 0.1047, 0.0366], ["H", "2i", 0.4368, 0.7637, 0.643], ["H", "2i", 0.4653, 0.7331, 0.1428], ["H", "2i", 0.4484, 0.1933, 0.7508], ["H", "2i", 0.4363, 0.5525, 0.3098], ["O", "2i", 0.0635, 0.0492, 0.7701], ["O", "2i", 0.3143, 0.4524, 0.2514], ["O", "2i", 0.3919, 0.9519, 0.7352], ["O", "2i", 0.469, 0.3896, 0.6815], ["N", "2i", 0.0266, 0.4481, 0.7019], ["N", "2i", 0.0491, 0.6122, 0.3716], ["N", "2i", 0.197, 0.9674, 0.7265]], "relaxed_in": "r²SCAN+rVV10", "starting_structure": "a measured one from the Crystallography Open Database"}, "ground_state": {"method": "r²SCAN+rVV10", "program": "our DFT code", "energy_above_hull_meV_per_atom": 289, "magnetic_order": "none"}, "notes_on_the_results": {"notes": ["The supercell has 160 atoms, and its images lie 10.9 Å apart. In that cell, at one mean-value k-point, away from Γ, VASP relaxed seven starting distortions with PBEsol, in which none bound the hole, and then the likeliest of them with r²SCAN+rVV10. In r²SCAN+rVV10, at that k-point, the undistorted cell's highest filled orbital is 47% on C, 38% on N and 14% on O, counting only what lies within spheres about the atoms. The hole's level is the energy of the highest filled orbital of the distorted, neutral cell.", "The numbers below aren't settled, and the hole may not be trapped at all, since it is spread over many atoms, and bound only by the correction for the cell's size.", "The hole may trap itself, but gains only 0.07 eV over a free one at the valence-band top, which is within this method's error. Its level lies 0.52 eV above that edge, and the distortion costs 0.45 eV of that. In this small cell the hole is on the verge of spreading out, so these numbers are for the lowest-energy structure in which it stayed localised. The true polaron may be a little wider, with a slightly different energy, and its level's depth is less certain than usual.", "22% of its orbital is on one N, with 23% in all on two C and 10% on another N, up to 6.2 Å away. The first N's bond to H, of 1.04 Å, lengthens by 0.05 Å, its bond to N, of 1.35 Å, shortens by 0.05 Å, and its bond to C, of 1.37 Å, lengthens by 0.09 Å.", "These energies already include pydefect's correction for the cell's small size, mostly for the ions' polarisation beyond it. It lowers the hole's energy by 0.09 eV and deepens its level by 0.17 eV, but those parts depend on the supercell, and only the totals belong to the crystal. The correction uses a high-frequency permittivity of 2.2 to 4.8 by axis, and a static permittivity of 2.8 to 5.5 by axis.", "Hopping barrier: not settled, since hops are searched for in PBEsol, which doesn't hold the hole in this state.", "The remaining notes are on the crystal's structure and ground state.", "Its volume ends 9% smaller than in the measured structure from which it began. The calculation leaves out thermal and zero-point expansion.", "In our tests on crystals of molecules, so narrow a gap in r²SCAN+rVV10 was typically 25 to 40% narrower than HSE06's, which may itself be too narrow."]}, "run_times": {"this_property": ["Our DFT code, r²SCAN single point, 2 runs (80 atoms): 12 s (16 k-points) and 54 s (72 k-points) on 16 vCPUs (Intel Xeon).", "Our DFT code, r²SCAN single point with band energies, 3 runs (80 atoms, 16 k-points): from 9 s (bands at 15 k-points) to 22 s (bands at 89 k-points) on 16 vCPUs (AMD EPYC), summing to 44 s.", "Our DFT code, r²SCAN DFPT Γ-point phonons, permittivity and Born charges with their ground state (80 atoms, 24 k-points, further k-points of its own for the field's response): 4.1 min on 16 vCPUs (AMD EPYC).", "pydefect, finite-size charge corrections: 5 s on 4 vCPUs (Intel Xeon)."]}}